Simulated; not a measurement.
{"formula": "ScRhF6", "space_group": "R-3", "property": "effective masses", "method": {"name": "r²SCAN without spin–orbit coupling or phonons, as the bare bands' conductivity masses, averaged over each edge's carriers at 300 K", "program": "The DFT code and BoltzTraP2 26.3.1"}, "notes": ["A carrier's mass is the harmonic mean over directions.", "The distance to the next band is the least at one k-point, among the states within 0.1 eV of the edge.", "Spin–orbit coupling splits a degenerate valence top, and can make the holes' density-of-states mass lighter.", "Coordinates of k are in the reciprocal axes of the conventional cell.", "The remaining notes are on the crystal's structure and ground state.", "In our tests on compounds of Rh, Ir, Pd, Pt or Au with oxygen or a halogen, the gap in r²SCAN was typically 30 to 50% narrower than HSE06's, which may itself be too wide."], "caution": "Some of these results are doubtful; see the notes after them.", "structure": {"cell": {"a": 5.121, "c": 13.945}, "sites": [["Sc", "3a", 0, 0, 0], ["Rh", "3b", 0, 0, 0.5], ["F", "18f", 0.0053, 0.3712, 0.2494]], "relaxed_in": "r²SCAN", "starting_structure": "a calculated one, made by putting other elements into a structure from the Materials Project or the Crystallography Open Database and relaxing it with the learned potential PET-OMat"}, "values": {"electron_mass_mₑ": 1.9, "electron_masses_by_direction_mₑ": {"in the ab plane": 1.9, "along c": 1.7}, "electron_density_of_states_mass_mₑ": 11, "effective_density_of_conduction_states_at_300_K_per_cm3": 8.8e+20, "conduction_bottom_at": "zone-boundary point k = (0, 0.5, 1)", "distance_to_the_next_conduction_band_eV": 0.0, "hole_mass_mₑ": 16, "hole_masses_by_direction_mₑ": {"in the ab plane": 22, "along c": 9.6}, "hole_density_of_states_mass_mₑ": 39, "effective_density_of_valence_states_at_300_K_per_cm3": 6.1e+21, "valence_top_at": "zone-boundary point k = (0, 0, 1.5)", "distance_to_the_next_valence_band_eV": 0.0}, "ground_state": {"method": "r²SCAN", "program": "dft", "energy_above_hull_meV_per_atom": 22, "magnetic_order": "none"}, "notes_on_the_results": {"notes": ["Two bands meet at the valence top.", "HSE06 puts the valence top at zone-boundary point k = (0, 0.5, 1), so the holes' masses may differ from these.", "The gap of these bands, 2.42 eV, is well under HSE06's with spin–orbit coupling, 4.20, but HSE06 can overstate the gaps of such compounds, so either may be the nearer."], "on_the_method": {"known_error": "We have no test on bands as narrow as its holes', whose masses depend strongly on the functional, and whose real carriers often hop as small polarons."}}, "run_times": {"this_property": ["r²SCAN single point with band energies, 2 runs (8 atoms, 98 k-points): 6 s (bands at 1 k-point) and 7 s (bands at 78 k-points) on 4 vCPUs (Intel Xeon).", "r²SCAN single point with band energies, 4 runs (8 atoms, 98 k-points): from 5 s (bands at 300 k-points) to 6 s (bands at 320 k-points) on 16 vCPUs (AMD EPYC), summing to 21 s.", "BoltzTraP2, band interpolation and Boltzmann transport (8 atoms, 5 bands, 609 irreducible k-points): 8 s on 4 vCPUs (AMD EPYC).", "Together these used 7.0 vCPU-minutes."]}}